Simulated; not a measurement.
{"formula": "Y2Co2Ga3", "space_group": "C2/m", "property": "plasma frequency and Fermi velocity", "method": {"name": "r²SCAN", "program": "The DFT code and BoltzTraP2 26.3.1", "known_error": "In our tests on 28 metals, its plasma frequencies missed the measured ones by 13% in the median and were mostly too high, most of all in the magnets Fe and FeSn, at 1.7 and 2.6 times the measured."}, "notes": ["BoltzTraP2 interpolated the bands from 1300 irreducible k-points. The sums over the Fermi surface are at 300 K, without spin–orbit coupling, averaged over magnetic domains. The plasma frequency is Drude's, unscreened. All electrons are taken to have one mean free path λ, which isn't calculated. Correlations that make electrons heavier are left out.", "These are the figures of the magnetic order that is given, and can change much with that order.", "The remaining notes are on the crystal's structure and ground state.", "r²SCAN puts the magnetic metals Cr, Fe and Co too low in energy beside many of their compounds, so one that has been made can seem unstable, most of all where that element is among its competing phases.", "r²SCAN can give a metal moments that are too large, or that the real one lacks, and can choose the wrong order."], "caution": "The crystal's structure or ground state is in some doubt; see the notes after the results.", "structure": {"cell": {"a": 10.046, "b": 3.954, "c": 6.904, "beta": 116.62}, "sites": [["Y", "4i", 0.3567, 0, 0.2281], ["Co", "4i", 0.3699, 0, 0.8037], ["Ga", "2a", 0, 0, 0], ["Ga", "4i", 0.1452, 0, 0.4453]], "relaxed_in": "r²SCAN", "starting_structure": "a calculated one from the Alexandria database"}, "values": {"plasma_frequency_eV": 2.39, "rms_fermi_velocity_1e5_m_per_s": 2.52, "resistivity_times_mean_free_path_1e-16_ohm_m2": 23.4, "lowest_plasma_frequency_eV": 2.12, "highest_plasma_frequency_eV": 2.58, "resistivity_times_mean_free_path_along_best_axis_1e-16_ohm_m2": 20.5, "resistivity_times_mean_free_path_along_worst_axis_1e-16_ohm_m2": 28.0}, "ground_state": {"method": "r²SCAN", "program": "dft", "energy_above_hull_meV_per_atom": 97, "magnetic_order": "antiferromagnetic"}, "notes_on_the_results": {"notes": ["The plasma frequency is 2.58 eV at 14° from [101], 2.44 at 10° from [10−1] and 2.12 along b, with a root mean square of 2.39. On their own k-mesh, these sums have 0.60 states per eV and atom at the Fermi level.", "The resistivity times λ is 20.5 × 10⁻¹⁶ Ω m² at 19° from the normal to the ab plane, 23.0 at 19° from a and 28.0 along b, with a harmonic mean of 23.4.", "The remaining notes are on the crystal's structure and ground state.", "In its magnetic order, a distortion strains the crystal by up to 0.2% and shifts atoms by up to 0.01 Å, which is averaged out in the structure that is given."]}, "run_times": {"this_property": ["r²SCAN single point with band energies, 7 runs (14 atoms, 400 k-points, spin-polarised): from 55 s (bands at 164 k-points) to 1.7 min (bands at 434 k-points) on 16 vCPUs (AMD EPYC), summing to 9.9 min.", "BoltzTraP2, band interpolation and Boltzmann transport, 3 runs (14 atoms, 14 bands): from 4 s (487 irreducible k-points) to 15 s (1,300 irreducible k-points) on 4 vCPUs (Intel Xeon), summing to 24 s.", "Together these used 2.7 vCPU-hours."]}}